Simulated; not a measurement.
{"formula": "La2Ir3PdGe4", "space_group": "P-4m2", "property": "Mössbauer parameters", "of": {"nucleus": "193Ir"}, "method": {"name": "r²SCAN", "program": "dft", "known_error": "These runs use's own PAW data, which differ from the ground state's."}, "notes": ["Spin–orbit coupling is left out, which can move the gradients at and beside Ir. In our tests it moved some heavy elements' by next to nothing, and Bi's in Bi₂Se₃ by over half."], "caution": "Some of these results are doubtful; see the notes after them.", "values": {"sites": {"Ir1": {"isomer_shift_mm_per_s": -0.17, "quadrupole_splitting_mm_per_s": -0.46, "Vzz_1e21_V_per_m2": -3.0, "asymmetry": 0, "Vzz_axis": "along c"}, "Ir2": {"isomer_shift_mm_per_s": 0.68, "quadrupole_splitting_mm_per_s": 0.53, "Vzz_1e21_V_per_m2": 3.13, "asymmetry": 0.8, "Vzz_axis": "at right angles to c"}}, "mean_isomer_shift_mm_per_s": 0.4}, "structure": {"cell": {"a": 4.335, "c": 10.079}, "sites": [["La", "2g", 0, 0.5, 0.2584], ["Ir", "1a", 0, 0, 0], ["Ir", "2g", 0, 0.5, 0.6252], ["Pd", "1b", 0.5, 0.5, 0], ["Ge", "1c", 0.5, 0.5, 0.5], ["Ge", "1d", 0, 0, 0.5], ["Ge", "2g", 0, 0.5, 0.8689]], "relaxed_in": "r²SCAN", "starting_structure": "a calculated one from the Alexandria database"}, "ground_state": {"method": "r²SCAN", "program": "dft", "energy_above_hull_meV_per_atom": 19, "magnetic_order": "none"}, "notes_on_the_results": {"notes": ["The parameters are for atoms at rest. Velocities are for the γ ray of 73 keV. The splitting has the sign of eQVzz, for the ground level's tabulated quadrupole moment Q of +751 mb (Stone, IAEA, INDC(NDS)-0833, 2021). A site's number counts its element's sites in the structure's order.", "At Ir2, a coarser mesh of k-points changes the quadrupole splitting by 0.04 mm/s.", "By Löwdin's projections in the DFT code, Ir1's d orbitals hold 8.09 electrons, and dxy + dx²−y² − (dxz + dyz)/2 − dz² is −0.16, with z along the axis of Vzz; Ir2's d orbitals hold 8.09 electrons, and dxy + dx²−y² − (dxz + dyz)/2 − dz² is +0.03, with z along the axis of Vzz. These counts move charge from anions to cations, so they compare only between sites with like neighbours, and to about 0.03 electron. A positive imbalance makes Vzz more positive, but uneven p orbitals, which aren't counted, often outweigh it.", "The isomer shift is against Ir metal, from the density at the nucleus by a straight line that is fitted to the measured shifts of 7 sites. So few sites make the known error itself unsure, and five of them are complex ions, which we calculated in salts of our own choice."]}, "run_times": {"this_property": ["r²SCAN single point with electric field gradients (10 atoms, 2,048 k-points): 4.2 min on 4 vCPUs (Intel Xeon).", "r²SCAN single point with electric field gradients on a coarser k-mesh as a check (10 atoms, 968 k-points): 98 s on 4 vCPUs (Intel Xeon).", "r²SCAN single point (10 atoms, 486 k-points): 44 s on 4 vCPUs (AMD EPYC).", "Together these used 26 vCPU-minutes."]}}